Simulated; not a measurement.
{"formula": "MgGe2O5", "space_group": "P-1", "property": "surface energy and band edges", "of": {"face": "(1 1 0)", "termination": "O, with O at 0.08 Å, O at 0.18 Å and O at 0.71 Å beneath it as cut"}, "method": {"name": "r²SCAN on a slab, with HSE06 for the band edges that are marked so", "program": "dft", "known_error": "In our tests on ten faces, ionisation energies were on average 0.4 eV off in HSE06 and 0.8 in r²SCAN, and up to 1.1 and 1.7 too low (MgO), and seven faces' affinities 0.3 and 0.4 eV off on average, and up to 0.9 and 1.2; the surface energy is untested."}, "notes": ["The band edges are the crystal's own, and leave out the face's states in the gap.", "The cut breaks 6.8 Ge–O (1.88 to 1.95 Å) and 6.8 Mg–O (2.03 to 2.16 Å) bonds per nm², for the two new faces together.", "The slab is bare and stoichiometric. A learned potential (PET-OMat) chose its cut and starting positions, from which r²SCAN relaxed it, with its middle held. A reconstruction may have been missed.", "The remaining notes are on the crystal's structure and ground state.", "The gap in r²SCAN is typically 20 to 30% too narrow, by our tests."], "caution": "The crystal's structure or ground state is in some doubt; see the notes after the results.", "values": {"surface_energy_J_per_m2": 0.96, "ionisation_energy_eV": 7.97, "electron_affinity_eV": 4.48, "ionisation_energy_hse06_eV": 8.85, "electron_affinity_hse06_eV": 4.18, "gap_at_face_eV": 2.79, "filled_surface_states_above_valence_top_eV": 0.52, "empty_surface_states_below_conduction_bottom_eV": 0.18, "tensile_surface_stress_averaged_over_directions_N_per_m": 2.3, "outer_atoms_move_out_from_slab_middle_A": {"O": 0.01}}, "structure": {"cell": {"a": 5.081, "b": 5.491, "c": 6.727, "alpha": 105.87, "beta": 97.64, "gamma": 111.55}, "sites": [["Mg", "2i", 0.3628, 0.7321, 0.2604], ["Ge", "1a", 0, 0, 0], ["Ge", "1b", 0, 0, 0.5], ["Ge", "2i", 0.3083, 0.678, 0.7593], ["O", "2i", 0.0087, 0.356, 0.1507], ["O", "2i", 0.1215, 0.9542, 0.2504], ["O", "2i", 0.2847, 0.8559, 0.5776], ["O", "2i", 0.3122, 0.359, 0.6218], ["O", "2i", 0.408, 0.1965, 0.0045]], "relaxed_in": "r²SCAN", "starting_structure": "a guess, made by putting other elements into another crystal's structure, and relaxing or resizing it with learned potentials", "slab": {"atoms": 96, "thickness_A": 16.6, "surface_cell": {"a": 6.73, "b": 8.74, "gamma": 84.6}}}, "ground_state": {"method": "r²SCAN", "program": "dft", "energy_above_hull_meV_per_atom": 33, "magnetic_order": "none"}, "notes_on_the_results": {"notes": ["The remaining notes are on the crystal's structure and ground state.", "Learned potentials relaxed some other structures of this formula and put them higher, and DFT didn't calculate them, so one may still be lower."]}, "run_times": {"this_property": ["The learned potential PET-OMat, first guess at the structure, which DFT may not use (16 atoms): 17 s on 4 vCPUs (Intel Xeon).", "The learned potential PET-OMat, screening and relaxations of candidate slabs, 3 runs (at most 128 atoms): from 87 s (1 face) to 12 min (19 faces) on 16 vCPUs, summing to 15 min.", "r²SCAN relaxation in a fixed cell, 8 runs (cell with vacuum): from 17 s (64 atoms, 6 k-points, 6 steps) to 55 s (96 atoms, 6 k-points, 8 steps) on 16 vCPUs (AMD EPYC), summing to 4.6 min.", "r²SCAN single point, 14 runs: from 9 s (32 atoms, 48 k-points) to 42 s (96 atoms, 12 k-points, cell with vacuum) on 16 vCPUs (AMD EPYC), summing to 5.0 min.", "r²SCAN single point, 2 runs (16 atoms): 12 s (81 k-points) and 13 s (72 k-points) on 4 vCPUs (AMD EPYC).", "r²SCAN single point with band energies, 4 runs (cell with vacuum): from 64 s (80 atoms, 12 k-points, bands at 29 k-points) to 1.7 min (96 atoms, 12 k-points, bands at 29 k-points) on 16 vCPUs (AMD EPYC), summing to 5.0 min.", "r²SCAN single point with band energies (16 atoms, 48 k-points, bands at 1 k-point): 9 s on 4 vCPUs (AMD EPYC).", "HSE06 single point with band energies (16 atoms, 48 k-points, bands at 1 k-point): 14 s on 16 vCPUs (AMD EPYC).", "HSE06 single point, 4 runs (cell with vacuum): from 32 s (48 atoms, 6 k-points) to 85 s (64 atoms, 6 k-points) on 16 vCPUs (AMD EPYC), summing to 4.2 min.", "Together these used 9.2 vCPU-hours.", "These runs were for 4 cuts of its faces together."]}}